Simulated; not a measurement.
{"title": "First ligand exchange, on hydroxylated anatase TiO₂(001), with 4.7 terminal OH per nm²: SiH₂(NEt₂)₂ binds at O–H and loses NEt₂ as HNEt₂", "sort": "first ligand exchange", "process": "Steps of this sort occur in a precursor's half-cycle of atomic layer deposition. These molecules and this surface are one of many combinations that were calculated for comparison, and need not be a working process.", "equation": "O–H* + SiH₂(NEt₂)₂ → O–SiH₂(NEt₂)* + HNEt₂", "notation": "A star marks what is bound to the surface. NEt₂ is diethylamido.", "surface": "hydroxylated anatase TiO₂(001), with 4.7 terminal OH per nm²", "molecules": ["SiH₂(NEt₂)₂, bis(diethylamino)silane (BDEAS)", "HNEt₂, diethylamine"], "series": [{"series": "on several surfaces: SiH₂(NEt₂)₂ binds at X–H and loses NEt₂ as HNEt₂", "what_changes": "the surface", "here": "hydroxylated anatase TiO₂(001), with 4.7 terminal OH per nm²"}, {"series": "on hydroxylated anatase TiO₂(001), with 4.7 terminal OH per nm²: SiH₂L₂ binds at O–H and loses L as HL", "what_changes": "the ligand L", "here": "NEt₂"}], "method": {"slab": "The slab was cut from the bulk crystal, with 4 trilayers, of which the lowest 2 are held. Split water has opened every third row of its Ti–O–Ti bridges, at places that were sought with the learned potential PET-MAD and ranked in r²SCAN+rVV10. Its back has the same ending, which is held too. The cell has r²SCAN+rVV10's own lattice constants. The spacing of the opened rows is this cell's, and the slab leaves out the real clean face's reconstruction. One OH in six gives no hydrogen bond. For this record DFT relaxed all but the 63 held atoms of the slab's 126 (Ti₃₆H₁₂O₇₈), in a periodic cell of 11.33 by 11.33 Å at 90° (1.28 nm²) that is 30 Å high.", "dft": "Plane-wave PAW DFT in our DFT code, with a cutoff of 540 eV (around which the plane waves fade out), a 2×2 mesh of k-points shifted from Γ by 0.5 and 0.5 of a step, Gaussian smearing of 0.01 eV and a dipole correction. Each gas is one molecule in a box, at the same cutoff. Structures were converged on r²SCAN+rVV10's own forces, to 0.03 eV/Å unless a doubt says otherwise, by our optimiser, in which a learned potential only chooses the next point. Each energy is then a single point with a search for lower electronic states, magnetic ones included. The values in HSE06-D3(BJ), rev-vdW-DF2 and RPBE are such single points on r²SCAN+rVV10's structures, and not those methods' own minima or saddles. RPBE has no dispersion term, so can put a state that dispersion binds, as it does a large adsorbed molecule, far too high.", "search": "Paths were searched with the potential PET-MAD (PET-MAD-S 1.6, learned from r²SCAN without spin), with D3(BJ) added. From 16 choices of reacting atoms it relaxed 224 poses with the bonds half made, tried to climb from 34 of them to saddles, and drove the bonds from 20 other starts, and found 31 paths, repeats included. The choices were of these sorts: at an OH bonded to one Ti, with that group's own hydrogen; at an OH bonded to one Ti, with the proton of a neighbour, an OH bonded to one Ti. A second learned potential made 186 further searches for saddles and relaxed 200 poses of the adsorbed gas. The path that is given began as the second potential's proposal. 4 of the lowest paths were then tried in DFT. The record gives one that runs downhill from the gas if there is one, and otherwise the lowest, preferring those without side reactions. Each saddle has a negative curvature in DFT, and was followed down on both sides. A lower path, or another reaction altogether, may exist. Any barrier between the gas and the path's start wasn't searched for in DFT.", "zero_point_terms": "They are harmonic, from the vibrations of 17 atoms at and around the reacting bonds, with all the others held. Each is for r²SCAN+rVV10's own states, and needn't suit a method whose value is between others. None is given for a value whose free molecule isn't wholly among those atoms.", "warnings": "The optimiser's points go through the program's interface for dynamics, which can warn of a trajectory's energy whenever the search jumps to an unrelated structure. A real change of electronic state at a given structure shows against its single point, and is then listed as a doubt."}, "known_errors": ["This sort of step missed our check against measurements. Against 4 measured apparent activation energies, of silanes with silica's OH and of water with Al–CH₃, with zero-point terms added, r²SCAN+rVV10 was off by 0.27 eV on average (31% of their mean size), and too low in 2. On the same structures the error was 0.26 eV (30%) in HSE06-D3(BJ), 0.28 eV (33%) in rev-vdW-DF2, 0.48 eV (56%) in RPBE. Of 5 differences over 0.3 eV between those cases, r²SCAN+rVV10 had the right sign in 3, and was off by 0.45 eV (55%) on average. One reference was measured in supercritical CO₂, and one is our slope through two measured rates. No barrier of a metal precursor, or on a nitride, was checked. As a rough test of energies, one molecule's ligand exchanges in r²SCAN+rVV10 released this share of a whole cycle's measured heat, which includes the film's condensation: 72% for Al₂O₃.", "In 97 random steps of this kind, searched with one potential, a second search with twice the tries found a path more than 0.1 eV lower, or one with no barrier, in 16, where barriers averaged 0.9 eV. Three slower ones hadn't ended, and neither search can find a mechanism that wasn't among its routes.", "On our structures, mostly of non-metals, VASP's single points repeated 133 of r²SCAN+rVV10's barriers to 0.008 eV on average (1% of their mean size), and 159 reaction energies to 0.012 eV (1%). A finer k-mesh moved such values by under 0.01 eV on average (under 1%), and by 0.17 eV at most.", "Energies are electronic ones, extrapolated to no smearing, with no zero-point, thermal or entropy terms and no spin–orbit coupling. They hold for this slab and coverage, and the slab's size wasn't varied for this case."], "doubts": ["Some of these results are doubtful; see the notes after them."], "reacting_bonds": {"site_and_mechanism": "at an OH bonded to one Ti, with the proton of a neighbour, an OH bonded to one Ti", "bonds_to_form": ["H125–N147", "Si127–O119"], "bonds_to_break": ["O118–H125"], "pairs_that_the_search_drew_together": ["H122–O118"], "bonds_free_to_break_or_stay": ["Si127–N147", "O119–H122"]}, "outcome": "One saddle was found on the path. The path's largest rise is from the path's end to the products apart.", "values": [{"quantity": "barrier, for a later part of the step", "definition": "The energy of the saddle less that of the path's start.", "eV": {"r²SCAN+rVV10": 0.1, "HSE06-D3(BJ)": 0.12, "rev-vdW-DF2": 0.09, "RPBE": 0.14}, "agreement": "The slab's 3 methods with dispersion span 0.03 eV.", "zero_point_term_to_add_eV": {"r²SCAN+rVV10": -0.08}}, {"quantity": "saddle's energy from the gas, for a later part of the step", "definition": "The energy of the saddle less that of the reactants apart. It's negative where the saddle lies below the gas's level.", "eV": {"r²SCAN+rVV10": -1.02, "HSE06-D3(BJ)": -1.02, "rev-vdW-DF2": -0.92, "RPBE": 0.18}, "agreement": "The slab's 3 methods with dispersion agree on the sign, and span 0.10 eV, or 10% of r²SCAN+rVV10's value. RPBE, without dispersion, has the opposite sign to r²SCAN+rVV10."}, {"quantity": "reverse barrier, for a part of the step", "definition": "The energy of the saddle less that of the path's end.", "eV": {"r²SCAN+rVV10": 0.53, "HSE06-D3(BJ)": 0.66, "rev-vdW-DF2": 0.44, "RPBE": 0.21}, "agreement": "The slab's 3 methods with dispersion span 0.22 eV, or 42% of r²SCAN+rVV10's value.", "zero_point_term_to_add_eV": {"r²SCAN+rVV10": -0.07}}, {"quantity": "largest rise", "definition": "Each method's own largest rise from one state to a later one, between the reactants and the products, among the states that it calculated. In r²SCAN+rVV10 it's from the path's end to the products apart.", "eV": {"r²SCAN+rVV10": 0.46, "HSE06-D3(BJ)": 0.46, "rev-vdW-DF2": 0.38, "RPBE": 0.18}, "agreement": "The slab's 3 methods with dispersion span 0.08 eV, or 17% of r²SCAN+rVV10's value."}, {"quantity": "reaction energy", "definition": "The energy of the products apart less that of the reactants apart. It's negative where the step releases energy. The surface after was relaxed from this path's end, and may not be in its lowest form.", "eV": {"r²SCAN+rVV10": -1.09, "HSE06-D3(BJ)": -1.22, "rev-vdW-DF2": -0.99, "RPBE": -0.57}, "agreement": "The slab's 3 methods with dispersion agree on the sign, and span 0.23 eV, or 21% of r²SCAN+rVV10's value. RPBE, without dispersion, has the same sign as r²SCAN+rVV10."}, {"quantity": "reaction energy before anything leaves", "definition": "The energy of the path's end less that of the reactants apart.", "eV": {"r²SCAN+rVV10": -1.55, "HSE06-D3(BJ)": -1.67, "rev-vdW-DF2": -1.36, "RPBE": -0.03}, "agreement": "The slab's 3 methods with dispersion agree on the sign, and span 0.31 eV, or 20% of r²SCAN+rVV10's value."}, {"quantity": "desorption energy of what leaves", "definition": "The energy of the products apart less that of the path's end. It includes the surface's relaxation afterwards, and no barrier to it was searched for.", "eV": {"r²SCAN+rVV10": 0.46, "HSE06-D3(BJ)": 0.46, "rev-vdW-DF2": 0.38, "RPBE": -0.54}, "agreement": "The slab's 3 methods with dispersion agree on the sign, and span 0.08 eV, or 17% of r²SCAN+rVV10's value. RPBE, without dispersion, has the opposite sign to r²SCAN+rVV10."}], "rate_constants": {"about": "log₁₀ of rates in s⁻¹ over one saddle at one site, by harmonic transition-state theory. Each takes its method's energies, and r²SCAN+rVV10's quantum vibrations of the atoms that the zero-point terms cover, with those under 50 cm⁻¹ raised to that. The spread is that of the methods with dispersion. It isn't the whole error, since tunnelling, other paths, anharmonic motion and the other atoms' entropy are left out. None is given where a barrier is too low for the theory, or from a molecule that the method binds by under 3kT. They haven't been checked against measurements, and aren't rates of growth or etching.", "tables": [{"of": "Backwards from the path's end over the saddle. The molecule can desorb instead, so this doesn't rank gases by how readily they react. That saddle is only a later part's, and an earlier one may lie higher.", "rates": [{"celsius": 100, "log10_per_second": {"r²SCAN+rVV10": 6.2, "HSE06-D3(BJ)": 4.5, "rev-vdW-DF2": 7.4, "RPBE": null}, "spread_in_decades": 2.9}, {"celsius": 200, "log10_per_second": {"r²SCAN+rVV10": 7.5, "HSE06-D3(BJ)": 6.2, "rev-vdW-DF2": 8.5, "RPBE": null}, "spread_in_decades": 2.3}, {"celsius": 300, "log10_per_second": {"r²SCAN+rVV10": 8.4, "HSE06-D3(BJ)": 7.3, "rev-vdW-DF2": 9.2, "RPBE": null}, "spread_in_decades": 1.9}, {"celsius": 400, "log10_per_second": {"r²SCAN+rVV10": 9.0, "HSE06-D3(BJ)": 8.1, "rev-vdW-DF2": 9.7, "RPBE": null}, "spread_in_decades": 1.6}]}]}, "notes": ["Where two minima follow each other on the path, the saddle between them wasn't located. They can differ in conformation or in bonding.", "A separate search over sites and conformers found no product of this equation alone that lies more than 0.05 eV below this path's."], "states": {"about": "All of these are r²SCAN+rVV10's, unless a key names another method. An atom's number is its place in the cell, and a bonded neighbour is any atom within about 1.3 times the sum of the covalent radii, which at a saddle can be a mere contact. Energies count from the surface before the step, with any arriving gas far away. An imaginary wavenumber is from DFT's curvature along a direction that the optimiser's model gave, so its size is a lower limit. Stiff vibrations are the harmonic ones above 1300 cm⁻¹, of the atoms around the reacting bonds alone. A slab's gap and edges are those of the whole thin slab at its k-points, surface states and underside included, so they aren't the material's own. Those points omit Γ, so they can overstate even the slab's gap, and serve only to compare states. Where a molecule has no bound empty level, its LUMO is a state of its box. The dipole is the whole cell's, and is positive where its positive end is on top.", "in_order": [{"state": "the surface before the step", "is": "a minimum", "lengths_Å": {"O118–H125": 0.97, "H122–O118": 1.6, "O119–H122": 0.99}, "stiff_vibrations_per_cm": [3107, 3618], "bonded_neighbours_Å": {"O118": "H125 0.97, Ti104 1.84", "O119": "H122 0.99, Ti108 1.75", "H122": "O119 0.99", "H125": "O118 0.97"}, "bader_charges_e": {"O118": -1.18, "O119": -1.13, "H122": 0.65, "H125": 0.62}, "gap_eV": {"r²SCAN+rVV10": 3.1, "HSE06-D3(BJ)": 4.25}, "band_edges_from_the_vacuum_eV": {"r²SCAN+rVV10": {"highest_filled": -8.0, "lowest_empty": -4.9}, "HSE06-D3(BJ)": {"highest_filled": -8.79, "lowest_empty": -4.54}}, "dipole_e_Å": 0.01}, {"state": "the arriving gas", "is": "a molecule of SiC₈H₂₂N₂", "lengths_Å": {"Si127–N147": 1.71}, "bonded_neighbours_Å": {"Si127": "H128 1.49, H129 1.49, N132 1.71, N147 1.71", "N147": "C146 1.45, C148 1.46, Si127 1.71"}, "bader_charges_e": {"Si127": 3.02, "N147": -1.55}, "homo_lumo_gap_eV": {"r²SCAN+rVV10": 4.79, "HSE06-D3(BJ)": 5.15}}, {"state": "the path's start", "is": "a minimum", "energy_eV": -1.12, "lengths_Å": {"H125–N147": 1.06, "Si127–O119": 2.73, "O118–H125": 1.62, "H122–O118": 1.51, "Si127–N147": 1.87, "O119–H122": 1.02}, "bonded_neighbours_Å": {"O118": "Ti104 1.72", "O119": "H122 1.02, Ti108 1.79", "H122": "O119 1.02", "H125": "N147 1.06", "Si127": "H129 1.47, H128 1.47, N132 1.70, N147 1.87", "N147": "H125 1.06, C148 1.50, C146 1.50, Si127 1.87"}, "bader_charges_e": {"O118": -1.12, "O119": -1.18, "H122": 0.64, "H125": 0.51, "Si127": 2.97, "N147": -1.37, "sum over the atoms from the gas": 0.38}, "gap_eV": {"r²SCAN+rVV10": 2.26, "HSE06-D3(BJ)": 3.3}, "dipole_e_Å": 1.28}, {"state": "the saddle", "is": "a saddle", "energy_eV": -1.02, "lengths_Å": {"H125–N147": 1.04, "Si127–O119": 2.5, "O118–H125": 1.73, "H122–O118": 1.14, "Si127–N147": 1.89, "O119–H122": 1.25}, "angles_deg": {"O118–H125–N147": 165, "Si127–N147–H125": 103, "N147–Si127–O119": 76, "H122–O119–Si127": 95}, "imaginary_wavenumber_per_cm": 435, "bonded_neighbours_Å": {"O118": "H122 1.14, Ti104 1.77", "O119": "H122 1.25, Ti108 1.74", "H122": "O118 1.14, O119 1.25", "H125": "N147 1.04", "Si127": "H129 1.47, H128 1.47, N132 1.71, N147 1.89", "N147": "H125 1.04, C148 1.50, C146 1.50, Si127 1.89"}, "bader_charges_e": {"O118": -1.18, "O119": -1.13, "H122": 0.64, "H125": 0.48, "Si127": 2.97, "N147": -1.35}, "gap_eV": {"r²SCAN+rVV10": 2.02, "HSE06-D3(BJ)": 3.04}, "dipole_e_Å": 1.19}, {"state": "intermediate 1", "is": "a minimum", "energy_eV": -1.54, "lengths_Å": {"H125–N147": 1.02, "Si127–O119": 1.73, "O118–H125": 2.5, "H122–O118": 1.0, "Si127–N147": 2.31, "O119–H122": 1.6}, "bonded_neighbours_Å": {"O118": "H122 1.00, Ti104 1.78", "O119": "Si127 1.73, Ti108 1.81", "H122": "O118 1.00", "H125": "N147 1.02", "Si127": "H128 1.49, H129 1.49, O119 1.73, N132 1.74, N147 2.31", "N147": "H125 1.02, C148 1.47, C146 1.48, Si127 2.31"}, "bader_charges_e": {"O118": -1.2, "O119": -1.37, "H122": 0.65, "H125": 0.39, "Si127": 3.0, "N147": -1.11}, "gap_eV": {"r²SCAN+rVV10": 0.48, "HSE06-D3(BJ)": 1.42}, "dipole_e_Å": 0.28}, {"state": "the path's end", "is": "a minimum", "energy_eV": -1.55, "lengths_Å": {"H125–N147": 1.02, "Si127–O119": 1.7, "O118–H125": 2.46, "H122–O118": 0.99, "Si127–N147": 2.91, "O119–H122": 1.65}, "bonded_neighbours_Å": {"O118": "H122 0.99, Ti104 1.78", "O119": "Si127 1.70, Ti108 1.82", "H122": "O118 0.99", "H125": "N147 1.02", "Si127": "H128 1.47, H129 1.48, O119 1.70, N132 1.71", "N147": "H125 1.02, C148 1.46, C146 1.47"}, "bader_charges_e": {"O118": -1.2, "O119": -1.4, "H122": 0.66, "H125": 0.36, "Si127": 3.03, "N147": -1.05}, "gap_eV": {"r²SCAN+rVV10": 0.58, "HSE06-D3(BJ)": 1.56}, "dipole_e_Å": 0.17}, {"state": "the surface after the step", "is": "a minimum", "lengths_Å": {"Si127–O119": 1.68, "H122–O118": 0.99, "O119–H122": 1.64}, "stiff_vibrations_per_cm": [2232, 2237, 3189], "bonded_neighbours_Å": {"O118": "H122 0.99, Ti104 1.78", "O119": "Si127 1.68, Ti108 1.83", "H122": "O118 0.99", "Si127": "H128 1.48, H129 1.48, O119 1.68, N132 1.69"}, "bader_charges_e": {"O118": -1.18, "O119": -1.41, "H122": 0.65, "Si127": 3.04}, "gap_eV": {"r²SCAN+rVV10": 0.99, "HSE06-D3(BJ)": 1.99}, "band_edges_from_the_vacuum_eV": {"r²SCAN+rVV10": {"highest_filled": -5.73, "lowest_empty": -4.74}, "HSE06-D3(BJ)": {"highest_filled": -6.38, "lowest_empty": -4.39}}, "dipole_e_Å": 0.12}, {"state": "the leaving gas", "is": "a molecule of C₄H₁₁N", "lengths_Å": {"H125–N147": 1.02}, "bonded_neighbours_Å": {"H125": "N147 1.02", "N147": "H125 1.02, C148 1.45, C146 1.46"}, "bader_charges_e": {"H125": 0.33, "N147": -1.04}, "homo_lumo_gap_eV": {"r²SCAN+rVV10": 5.15, "HSE06-D3(BJ)": 5.58}}]}, "structures": {"about": "Positions in Å of the reacting groups and the atoms that hold them, with the vacuum along +z. The slab is periodic in its plane, so two bonded atoms may be printed a cell apart. The minima and saddles are r²SCAN+rVV10's.", "the path's start": "Ti104 7.57 1.34 15.50; Ti108 7.55 6.05 15.54; O118 7.83 2.47 16.78; O119 7.56 4.95 16.95; H122 7.68 3.97 16.75; H125 7.31 2.94 18.24; Si127 8.42 4.59 19.51; H128 7.70 5.86 19.44; H129 9.48 4.22 18.56; C130 11.49 4.28 21.82; C131 10.24 3.57 21.31; N132 9.11 4.47 21.07; C133 8.64 5.24 22.21; C134 8.09 4.40 23.35; H135 11.78 5.08 21.13; H136 11.34 4.72 22.81; H137 12.31 3.57 21.89; H138 10.48 3.08 20.36; H139 9.96 2.77 22.00; H140 9.44 5.89 22.58; H141 7.86 5.92 21.85; H142 8.86 3.75 23.78; H143 7.27 3.77 23.02; H144 7.73 5.05 24.16; C145 5.23 4.11 20.65; C146 5.72 3.76 19.26; N147 7.13 3.26 19.23; C148 7.38 2.03 20.04; C149 6.48 0.88 19.64; H150 5.87 4.85 21.13; H151 5.17 3.23 21.30; H152 4.23 4.53 20.58; H153 5.09 3.00 18.79; H154 5.69 4.63 18.60; H155 8.42 1.76 19.86; H156 7.28 2.28 21.09; H157 5.43 1.07 19.87; H158 6.56 0.66 18.57; H159 6.78 -0.02 20.18", "the saddle": "Ti104 7.56 1.37 15.48; Ti108 7.55 6.06 15.55; O118 7.78 2.57 16.77; O119 7.56 4.94 16.88; H122 7.70 3.71 16.70; H125 7.14 3.13 18.27; Si127 8.34 4.90 19.25; H128 7.65 6.19 19.08; H129 9.41 4.33 18.42; C130 11.46 4.92 21.46; C131 10.19 4.14 21.16; N132 9.04 4.98 20.81; C133 8.61 5.92 21.83; C134 8.08 5.27 23.11; H135 11.71 5.57 20.63; H136 11.36 5.53 22.36; H137 12.29 4.23 21.63; H138 10.38 3.48 20.31; H139 9.94 3.48 22.00; H140 9.43 6.60 22.09; H141 7.83 6.55 21.40; H142 8.86 4.68 23.61; H143 7.24 4.60 22.89; H144 7.74 6.03 23.81; C145 5.18 4.65 20.56; C146 5.60 4.10 19.22; N147 7.01 3.57 19.21; C148 7.26 2.45 20.17; C149 6.35 1.27 19.91; H150 5.84 5.44 20.91; H151 5.12 3.87 21.32; H152 4.18 5.09 20.45; H153 4.94 3.31 18.88; H154 5.58 4.88 18.45; H155 8.30 2.16 20.02; H156 7.17 2.84 21.18; H157 5.30 1.49 20.13; H158 6.42 0.93 18.88; H159 6.65 0.44 20.55", "the path's end": "Ti104 7.57 1.43 15.45; Ti108 7.55 6.04 15.57; O118 7.83 2.65 16.72; O119 7.47 5.21 17.19; H122 7.62 3.59 16.98; H125 5.92 2.58 18.27; Si127 6.98 5.70 18.75; H128 5.52 5.51 18.78; H129 7.91 5.02 19.68; C130 9.22 8.79 18.71; C131 8.37 7.95 19.67; N132 7.18 7.37 19.06; C133 6.11 8.31 18.73; C134 5.29 8.73 19.95; H135 9.57 8.18 17.88; H136 8.66 9.65 18.32; H137 10.09 9.19 19.24; H138 8.98 7.14 20.07; H139 8.07 8.57 20.53; H140 6.52 9.20 18.24; H141 5.45 7.84 18.00; H142 5.91 9.20 20.71; H143 4.79 7.86 20.39; H144 4.52 9.46 19.65; C145 5.14 3.59 21.36; C146 4.92 3.02 19.97; N147 6.16 2.94 19.19; C148 7.21 2.10 19.77; C149 6.84 0.62 19.93; H150 5.68 4.54 21.31; H151 5.71 2.91 22.00; H152 4.18 3.77 21.84; H153 4.41 2.05 20.05; H154 4.25 3.67 19.41; H155 8.08 2.18 19.12; H156 7.50 2.52 20.73; H157 6.03 0.48 20.64; H158 6.54 0.20 18.97; H159 7.70 0.05 20.30"}, "notes_on_the_results": {"doubts": ["At the path's start O118–H125 parted already. No saddle was located for that, and one may lie higher.", "One of the potential's lowest adsorbed complexes reacted as DFT relaxed it, by this step or another, so there may be a way with no barrier, or a deeper well before the saddle."]}, "run_times": ["search for the step's paths with the learned potential PET-MAD and D3(BJ) (159 atoms): 8,571 s on 16 vCPUs (AMD EPYC).", "first guesses at the step's saddles with the learned potential PET-MAD and D3(BJ) (159 atoms): 669 s on 16 vCPUs (AMD EPYC).", "searches for saddles and their ends with a learned potential, and not DFT, 3 runs (159 atoms): 50 to 330 s each on one shared H100.", "turning groups about their bonds, with no energies: 3 s on 4 vCPUs (AMD EPYC).", "relaxations with a learned potential, and not DFT, 2 runs (143 to 159 atoms): 44 to 65 s each on one shared H100.", "checks of the proposed structures with the learned potential PET-MAD and D3(BJ), 2 runs (159 atoms): 163 to 568 s each on 8 vCPUs (AMD EPYC).", "r²SCAN+rVV10 relaxation in our DFT code, with the learned potential PET-MAD choosing the steps, 11 runs (126 to 159 atoms): 88 to 979 s each on 16 vCPUs (AMD EPYC, Intel Xeon).", "r²SCAN+rVV10 single point in our DFT code, with a search for lower electronic states, 15 runs (126 to 159 atoms): 220 to 1,985 s each on 16 vCPUs (AMD EPYC, Intel Xeon).", "r²SCAN+rVV10 relaxation of a molecule in our DFT code, with the learned potential PET-MAD choosing the steps (33 atoms): 34 s on 16 vCPUs (AMD EPYC).", "r²SCAN+rVV10 single point of a molecule in our DFT code, with a search for lower electronic states (33 atoms): 33 s on 16 vCPUs (AMD EPYC).", "r²SCAN+rVV10 search for saddles and their ends in our DFT code, with the learned potential PET-MAD choosing the steps, 2 runs (159 atoms): 446 to 20,700 s each on 16 vCPUs (Intel Xeon).", "search for the lowest product with the learned potential PET-MAD and D3(BJ) (159 atoms): 1,223 s on 16 vCPUs (AMD EPYC).", "r²SCAN+rVV10 relaxation of a molecule in our DFT code, with the learned potential PET-MAD choosing the steps, 2 runs (16 atoms): 34 to 37 s each on 8 vCPUs (AMD EPYC).", "r²SCAN+rVV10 single point of a molecule in our DFT code, with a search for lower electronic states, 2 runs (16 atoms): 32 to 42 s each on 8 vCPUs (AMD EPYC).", "rev-vdW-DF2 single point of a molecule in our DFT code, with a search for lower electronic states (33 atoms): 24 s on 16 vCPUs (AMD EPYC).", "RPBE single point of a molecule in our DFT code, with a search for lower electronic states (33 atoms): 16 s on 16 vCPUs (AMD EPYC).", "HSE06-D3(BJ) single point of a molecule in our DFT code, with a search for lower electronic states (33 atoms): 10 s on one H200.", "rev-vdW-DF2 single point of a molecule in our DFT code, with a search for lower electronic states (16 atoms): 25 s on 8 vCPUs (AMD EPYC).", "RPBE single point of a molecule in our DFT code, with a search for lower electronic states (16 atoms): 19 s on 8 vCPUs (AMD EPYC).", "HSE06-D3(BJ) single point of a molecule in our DFT code, with a search for lower electronic states (16 atoms): 35 s on 8 vCPUs (AMD EPYC).", "rev-vdW-DF2 single point in our DFT code, with a search for lower electronic states (126 atoms): 188 s on 16 vCPUs (AMD EPYC).", "RPBE single point in our DFT code, with a search for lower electronic states (126 atoms): 149 s on 16 vCPUs (AMD EPYC).", "HSE06-D3(BJ) single point in our DFT code, with a search for lower electronic states (126 atoms): 33 s on one H200.", "rev-vdW-DF2 single points on 5 structures in our DFT code, with a search for lower electronic states (159 atoms): 1,574 s on 16 vCPUs (AMD EPYC).", "RPBE single points on 5 structures in our DFT code, with a search for lower electronic states (159 atoms): 4,146 s on 16 vCPUs (Intel Xeon).", "HSE06-D3(BJ) single points on 5 structures in our DFT code, with a search for lower electronic states (159 atoms): 187 s on one H100.", "r²SCAN+rVV10 force constants by finite differences in our DFT code, 7 runs (33 to 159 atoms): 450 to 5,264 s each on 16 vCPUs (AMD EPYC, Intel Xeon).", "r²SCAN+rVV10 force constants by finite differences in our DFT code (16 atoms): 297 s on 8 vCPUs (AMD EPYC)."]}